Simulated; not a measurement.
{"material": "amorphous Nb₇₈Ga₁₅Si₇ oxide", "nominal_atomic_percent": {"Ga": 4.52, "Nb": 23.53, "O": 69.83, "Si": 2.11}, "how_its_cells_were_made": "The learned potential PET-MAD-S 1.6 cooled 6 melts of about 100 atoms (starting temperature 3500 to 3800 K) at 76 to 83 K/ps, with its pressure corrected to DFT's, to 45% of their starting temperature, and then to 300 K in a few ps. VASP, in r²SCAN+rVV10 without spin, then relaxed each glass's atoms and volume at 0 K. Springs kept the hot anions from pairing. So fast a quench leaves more disorder than a real glass has, and the composition may really crystallise or unmix.", "cell": "Number 3 of 6. One cell's values scatter about the glass's.", "atoms_in_the_cell": {"Ga": 5, "Nb": 23, "O": 69, "Si": 2}, "structure": {"method": "A learned potential's quench, last relaxed in r²SCAN+rVV10 by our DFT code.", "cubic_cell_side_angstrom": 11.292, "positions_angstrom": {"Ga": [[10.04, 6.61, 2.49], [1.23, 10.97, 1.08], [3.0, 1.21, 5.93], [8.06, 7.04, 10.5], [6.6, 7.17, 5.03]], "Nb": [[5.18, 11.17, 3.66], [4.26, 7.34, 11.22], [0.33, 10.36, 6.35], [9.82, 9.49, 0.99], [2.37, 9.54, 4.09], [3.74, 4.67, 8.83], [6.6, 5.83, 1.7], [3.97, 6.41, 3.76], [10.93, 2.2, 6.67], [2.08, 2.92, 0.3], [5.72, 2.34, 0.68], [7.18, 5.54, 7.74], [7.68, 2.12, 5.14], [7.33, 0.18, 10.49], [1.87, 4.23, 5.76], [9.53, 3.99, 9.9], [8.63, 10.04, 4.28], [9.35, 1.51, 1.79], [5.56, 1.49, 8.25], [0.96, 6.07, 11.0], [1.54, 9.15, 9.75], [4.77, 2.94, 4.16], [10.83, 1.06, 9.76]], "O": [[3.57, 1.31, 4.17], [5.26, 0.33, 0.13], [4.21, 4.42, 3.21], [8.22, 0.19, 5.32], [6.82, 10.43, 3.29], [4.25, 9.96, 4.7], [1.66, 2.31, 6.6], [11.04, 6.48, 0.96], [5.91, 1.19, 4.89], [7.65, 1.41, 0.87], [2.71, 10.42, 0.0], [4.61, 6.08, 9.93], [8.97, 0.43, 9.67], [6.11, 6.32, 3.47], [7.68, 8.58, 4.87], [2.46, 7.04, 0.42], [10.09, 9.65, 5.53], [9.23, 2.78, 5.97], [6.32, 11.11, 8.92], [7.59, 6.03, 6.03], [0.65, 7.46, 9.78], [10.86, 5.27, 3.38], [4.0, 2.9, 0.23], [1.86, 1.44, 1.32], [8.34, 6.04, 2.16], [4.23, 0.77, 7.21], [9.72, 8.45, 2.62], [4.58, 6.44, 1.63], [1.3, 10.36, 2.83], [11.1, 4.92, 9.88], [8.55, 5.28, 10.81], [11.03, 0.46, 7.8], [9.74, 2.57, 11.13], [10.37, 2.62, 8.56], [7.49, 7.05, 8.78], [7.99, 10.16, 0.32], [9.34, 8.16, 11.1], [6.54, 7.05, 0.24], [2.4, 4.67, 10.32], [5.36, 1.77, 2.44], [0.34, 9.32, 0.44], [11.05, 0.81, 5.44], [2.03, 10.94, 5.66], [3.03, 7.95, 3.21], [1.2, 4.26, 1.41], [4.77, 7.11, 5.29], [0.77, 11.01, 9.93], [10.67, 2.73, 2.4], [3.21, 8.45, 9.66], [6.46, 2.09, 10.1], [5.42, 5.03, 7.78], [10.58, 0.3, 0.62], [2.56, 5.05, 7.49], [2.5, 5.76, 4.76], [4.03, 10.6, 2.19], [1.36, 3.47, 4.0], [9.38, 10.96, 2.61], [1.03, 9.43, 7.94], [6.77, 2.16, 7.11], [8.33, 4.24, 8.37], [4.21, 2.9, 8.82], [8.35, 2.01, 3.35], [3.76, 3.36, 5.69], [6.44, 4.03, 1.13], [1.04, 2.29, 10.23], [0.13, 4.17, 6.36], [6.53, 3.59, 4.66], [1.15, 8.77, 5.19], [4.98, 9.08, 0.23]], "Si": [[0.35, 3.97, 2.85], [4.23, 10.46, 0.6]]}}, "density": {"method": "The volume that VASP's r²SCAN+rVV10 gave after the learned potential's quench.", "known_error": "It was 4% from the measured density (root mean square) in 45 oxide glasses and dense films.", "g_per_cm3": 4.2}, "thermal_conductivity": {"method": "Calculated by the harmonic theory of Allen and Feldman, in r²SCAN+rVV10 without spin, by our plane-wave PAW DFT code. That relaxed the cell's atoms again at its volume, to 0.003 eV/Å, and found its force constants by perturbation theory, at 500 eV and Γ. They were interpolated to 4×4×4 wavevectors, with the long-ranged forces of the Born charges. A mode's diffusivity sums its couplings to the others by the heat flux, and we gave that sum's delta function a Gaussian's standard deviation of 1.2 meV, which is four spacings of the lower half of the modes. The modes have Bose–Einstein statistics, and the structure is frozen at every temperature. Anharmonicity, the long free paths of sound waves, any electrons' heat and a film's interfaces are left out.", "known_error": "It usually reads low, and it failed its check on films. For about 55 bulk oxide glasses at room temperature, it gave a median 0.8 of the measured value, and 0.65 to 1.1 for eight in ten. About a quarter of those were measured as diffusivities, which we multiplied by our own heat capacities. For 19 oxide and nitride films the median was 0.8 too, but that range was 0.5 to 1.6, and it predicted the changes between one laboratory's films no better than assuming none. In–Zn and In–Ga–Zn oxides read 0.45 to 0.75, and no oxide of Hf or Zr could be checked. Other temperatures are nearly unchecked, and the cold values can be much lower still, as Si₃N₄'s was at 100 K.", "at_300_k_w_per_m_k": 0.748, "along_x_y_and_z_at_300_k_w_per_m_k": [0.839, 0.73, 0.675], "by_temperature_w_per_m_k": {"100 K": 0.388, "150 K": 0.526, "200 K": 0.624, "250 K": 0.695, "300 K": 0.748, "400 K": 0.818, "500 K": 0.86, "600 K": 0.886}}, "dielectric_response": {"method": "Perturbation theory in r²SCAN+rVV10 by our DFT code, on a shifted 2×2×2 mesh, with the ions' part from the harmonic modes at Γ. One soft mode can dominate that part in a cell.", "known_error": "These weren't themselves checked against measurements. In 356 oxide cells both constants were a median 2% above those of a method in VASP, whose static constant erred by about 25% against measured oxides. That one was 1.6 to 1.8 times too high for five of nine films with much La or Zr, and only 0.4 to 0.6 of the four highest measured constants, those of Nb₂O₅, SrTa₂O₆, LaLuO₃ and a bismuth borate.", "electronic_dielectric_constant": 4.15, "static_dielectric_constant": 19.1, "mean_born_charges_e": {"Ga": 3.45, "Nb": 6.02, "O": -2.37, "Si": 3.96}}, "run_times": ["r²SCAN+rVV10 relaxation, perturbation theory with a field and Allen–Feldman sums in our DFT code (99 atoms): 615 s on 16 vCPUs (AMD EPYC)."]}